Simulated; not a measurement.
{"formula": "La8SnSb5", "space_group": "I-4", "property": "Bader charges", "method": {"name": "r²SCAN+rVV10, with Bader's analysis of the density", "program": "our DFT code", "known_error": "In our tests on over 100 crystals, our DFT code's and VASP's mean charges of an element differed by 0.01 e in the median, and by about 0.3 e at most, in perchlorates, where our DFT code's match a calculation with all the electrons."}, "notes": ["A Bader charge is not an oxidation state: in a salt it's usually smaller, and in an alloy it also counts how the atoms share the space.", "Our own script averages the atoms' charges, and gives any maximum of the density on a bond between two like atoms of a non-metal or metalloid to those atoms.", "Electrons between the atoms, as in an electride, count as an atom's unless the density has a maximum there.", "The values leave out spin–orbit coupling."], "values": {"mean_charges_e": {"La": 1.32, "Sn": -1.82, "Sb": -1.75}, "mean_basin_volumes_Å3": {"La": 25.7, "Sn": 41.9, "Sb": 41.6}}, "structure": {"cell": {"a": 9.691, "c": 9.697}, "sites": [["La", "8g", 0.0691, 0.3213, 0.9454], ["La", "8g", 0.0712, 0.1791, 0.3038], ["Sn", "2a", 0, 0, 0], ["Sb", "2c", 0, 0.5, 0.25], ["Sb", "8g", 0.1251, 0.2489, 0.6251]], "relaxed_in": "r²SCAN+rVV10", "starting_structure": "a calculated one from the Alexandria database"}, "ground_state": {"method": "r²SCAN+rVV10", "program": "our DFT code", "energy_above_hull_meV_per_atom": 1, "magnetic_order": "none"}, "run_times": {"this_property": ["Our DFT code, r²SCAN+rVV10 single point with Bader charges (14 atoms, 192 k-points): 30 s on 16 vCPUs (AMD EPYC)."]}}